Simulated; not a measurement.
{"formula": "Zn2FeSbO6", "space_group": "R3", "property": "relaxed structure and formation energy", "method": {"name": "r²SCAN+U (U = 2.5 eV on Fe)", "program": "dft", "known_error": "On oxides and halides with a U in our tests, it missed measured formation enthalpies by 0.03 eV per atom and volumes by 1% on average. Its competing phases and elements may have used any of our builds. Put on one zero, their energies agreed within 0.13 meV per atom in nine of ten, but about one magnetic run in fifty ended in another state."}, "notes": ["A learned potential took the relaxation's first steps, and DFT finished it. No distortion of lower symmetry was looked for, except any that an order of spins or orbitals brings, so the crystal may be unstable against one.", "The values with spin–orbit coupling rest on a further run, with no atom moved and the spins started along c. All the others leave it out.", "The hull is built from a list of measured and predicted phases of these elements, in the same method. Most of those were relaxed by a learned potential and then loosely by DFT, which in a few left the potential's cell as it was.", "The energies of the metals with a U, and of O₂, F₂ and Cl₂, each have a shift that is fitted to measured formation enthalpies.", "A label such as Zn1 counts that element's sites, in the structure's order.", "The formation energy is relative to hcp Zn, Fe's fitted energy, rhombohedral Sb and O₂'s fitted energy.", "Its gap is called direct or indirect in the zone of the magnetic cell, which is twice as large as the crystal's primitive cell and folds its bands.", "In our tests on oxides, the gap in r²SCAN with a U missed measured ones by 0.5 eV on average, and was about as often too wide as too narrow.", "r²SCAN+U can choose the wrong magnetic order, or give one to a crystal that really has none."], "structure": {"cell": {"a": 5.177, "c": 13.759}, "sites": [["Zn", "3a", 0, 0, 0], ["Zn", "3a", 0, 0, 0.4954], ["Fe", "3a", 0, 0, 0.2184], ["Sb", "3a", 0, 0, 0.7135], ["O", "9b", 0.0396, 0.3468, 0.7857], ["O", "9b", 0.0425, 0.6872, 0.2874]], "relaxed_in": "r²SCAN+U (U = 2.5 eV on Fe)", "before_relaxation": {"source": "a calculated one from the Alexandria database", "space_group": "R3", "cell": {"a": 5.246, "c": 13.925}, "sites": [["Zn", "3a", 0, 0, 0], ["Zn", "3a", 0, 0, 0.496], ["Fe", "3a", 0, 0, 0.2183], ["Sb", "3a", 0, 0, 0.7142], ["O", "9b", 0.0413, 0.3476, 0.787], ["O", "9b", 0.0433, 0.689, 0.2883]]}}, "values": {"formation_energy_eV_per_atom": -1.688, "energy_above_hull_meV_per_atom": 21, "band_gap_eV": 2.53, "gap_is_direct": false, "least_direct_gap_eV": 2.67, "density_g_per_cm3": 6.31, "volume_Å3_per_atom": 10.65, "magnetic_order": "antiferromagnetic", "kind_of_order_is_decided_in_this_method": true, "net_moment_μB_per_formula_unit": 0.0, "formation_energy_with_spin_orbit_eV_per_atom": -1.684, "band_gap_with_spin_orbit_eV": 2.52, "dimensions_of_bonding": 3, "is_polar": true, "nearest_neighbours_Å": {"Sb–O": 1.97, "Fe–O": 1.98, "Zn–O": 1.99}, "neighbours": {"Zn1": "6 O (3 at 1.99 and 3 at 2.28 Å) [ZnO₆ octahedron, uneven bonds, angles 74 to 110°]", "Zn2": "6 O (3 at 1.99 and 3 at 2.33 Å) [ZnO₆ octahedron, uneven bonds, angles 71 to 112°]", "Fe": "6 O (3 at 1.98 and 3 at 2.10 Å) [FeO₆ octahedron, angles 82 to 99°]", "Sb": "6 O (3 at 1.97 and 3 at 2.02 Å) [SbO₆ octahedron, angles 84 to 97°]", "O1": "1 Sb at 1.97 Å, 2 Zn at 1.99 and 2.28 Å and 1 Fe at 2.10 Å", "O2": "1 Fe at 1.98 Å, 2 Zn at 1.99 and 2.33 Å and 1 Sb at 2.02 Å"}, "shortest_distances_of_other_pairs_Å": {"Zn–Sb": 3.0, "Zn–Fe": 3.01, "Fe–Sb": 3.73, "Zn–Zn": 3.73}, "lowest_mixture_of_other_formulas": [{"formula": "Zn7Sb2O12", "space_group": "Cmme", "share_of_atoms": 0.525, "formation_energy_eV_per_atom": -1.715}, {"formula": "Fe2O3", "space_group": "R-3c", "share_of_atoms": 0.25, "formation_energy_eV_per_atom": -1.703, "structure_is_from": "the Materials Project"}, {"formula": "ZnSb2O6", "space_group": "P4_2/mnm", "share_of_atoms": 0.225, "formation_energy_eV_per_atom": -1.703, "structure_is_from": "the Materials Project"}], "energy_above_that_mixture_meV_per_atom": 21}, "notes_on_the_results": {"notes": ["Through its 6 O, Zn1 shares a face with 1 Fe, edges with 3 Sb, and corners with 6 Zn (Zn–O–Zn 121 to 123°) and 3 Fe. Through its 6 O, Zn2 shares a face with 1 Sb, edges with 3 Fe, and corners with 6 Zn (Zn–O–Zn 121 to 123°) and 3 Sb. Through its 6 O, Fe shares a face with 1 Zn, edges with 3 Zn, and corners with 3 Zn and 6 Sb. Through its 6 O, Sb shares a face with 1 Zn, edges with 3 Zn, and corners with 3 Zn and 6 Fe.", "Learned potentials relaxed some other structures of this formula and put them higher, and DFT didn't calculate them. The nearest is in space group P2_1/m, and is estimated to lie about 60 meV per atom higher.", "The relaxed crystal is itself among the listed phases, one from Alexandria.", "Occupations of the d shells' natural orbitals, out of 1 for each spin, with U = 2.5 eV on Fe: Fe, majority 1.00 × 3, 0.99 × 2 and minority 0.24 × 2, 0.09 × 2, 0.08."]}, "run_times": {"relaxation_and_ground_state": ["The learned potential PET-OMat, first guess at the structure, which DFT may not use (10 atoms): 11 s on 4 vCPUs (AMD EPYC).", "r²SCAN+U single point, 8 runs: from 6 s (10 atoms, 98 k-points, spin-polarised) to 17 s (10 atoms, 7×7×7 k-mesh, spin-polarised) on 4 vCPUs (AMD EPYC), summing to 86 s.", "r²SCAN+U single point, 2 runs (spin-polarised): 9 s (10 atoms, 432 k-points) and 35 s (20 atoms, 216 k-points) on 16 vCPUs (AMD EPYC).", "r²SCAN+U relaxation (10 atoms, 98 k-points, spin-polarised, 7 steps): 11 s on 16 vCPUs (AMD EPYC).", "r²SCAN+U single point with band energies, 3 runs (20 atoms, spin-polarised): from 10 s (32 k-points, bands at 13 k-points) to 56 s (216 k-points, bands at 133 k-points) on 16 vCPUs (AMD EPYC), summing to 1.9 min.", "r²SCAN+U+SOC single point with band energies (20 atoms, 32 k-points, bands at 13 k-points): 2.4 min on 16 vCPUs (AMD EPYC).", "Together these used 90 vCPU-minutes."]}}